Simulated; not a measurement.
{"formula": "AgGa5Se8", "space_group": "P-42m", "property": "refractive index and optical absorption", "method": {"name": "r²SCAN+rVV10 by independent particles, moved to HSE06's gap, without excitons, local fields, phonons or spin–orbit coupling", "program": "dft", "known_error": "In our tests on 54 crystals with direct gaps over 1.2 eV, it missed the refractive index measured below the gap by 3% on average, while Abbe numbers were about a quarter too high, and absorption near the edge was often only half the measured."}, "notes": ["The onsets share the error of HSE06's gap. In our tests on 80 compounds of Cu or Ag, HSE06 missed the measured gap by 0.35 eV on average, and was usually too narrow.", "The remaining notes are on the crystal's structure and ground state.", "r²SCAN+rVV10 puts Cu's and Ag's filled d levels too high, so such a compound's gap is typically 0.6 to 1.1 eV too narrow, and can close."], "caution": "Some of these results are doubtful; see the notes after them.", "values": {"refractive_index_at_long_wavelengths": 2.65, "electronic_permittivity": 7.02, "refractive_index_at_589_nm": 2.92, "refractive_index_at_589_nm_by_polarisation": {"across c": 2.89, "along c": 2.98}, "birefringence_at_long_wavelengths": 0.035, "birefringence_at_589_nm": 0.094, "abbe_number": null, "onset_of_direct_absorption_at_1_per_μm_eV": 1.78, "onset_above_band_gap_eV": 0.3, "onset_of_direct_absorption_at_10_per_μm_eV": 3.25, "direct_absorption_at_589_nm_per_μm": 2.6, "efficiency_of_an_ideal_solar_cell_0.5_μm_thick_by_direct_absorption_percent": 21.3}, "structure": {"cell": {"a": 5.449, "c": 11.534}, "sites": [["Ag", "1a", 0, 0, 0], ["Ga", "1b", 0.5, 0.5, 0.5], ["Ga", "4m", 0, 0.5, 0.2555], ["Se", "4n", 0.232, 0.232, 0.3896], ["Se", "4n", 0.2718, 0.2718, 0.8649]], "relaxed_in": "r²SCAN+rVV10", "starting_structure": "a calculated one, made by putting other elements into a structure from the Materials Project or the Crystallography Open Database and relaxing it with the learned potential PET-OMat"}, "ground_state": {"method": "r²SCAN+rVV10", "program": "dft", "energy_above_hull_meV_per_atom": 6, "magnetic_order": "none"}, "notes_on_the_results": {"notes": ["Every transition is moved up by 0.55 eV, which makes the least direct gap 1.69 eV, as in HSE06. The band gap in HSE06 is 1.48 eV, and without phonons nothing is absorbed between the two.", "The transition across r²SCAN+rVV10's least direct gap, at Γ, is allowed: its Kane energy 2|p|²/m is 2.41 eV, as a mean over polarisations (3.6 across c and 0.00 along c). That is summed over the 2 transitions within about 0.03 eV of the lowest.", "Some polarisation reaches 1 per μm at 1.73 eV, and at 2.02 eV all of them do, a spread of 0.29 eV. By axis, it is first reached at 1.73 eV across c and 2.02 eV along c.", "Up to 9 eV, the mean ε₂, smoothed, has a peak of 11 at 6.4 eV.", "Light of 589 nm lies above the direct gap, so the index there is the real part of a complex one, which we haven't tested and which can change fast with the wavelength. The mean index rises by 0.0797 from 656 to 486 nm, for an Abbe number of 24.1, which doesn't count, since the crystal absorbs at or near those wavelengths.", "Sunlight (AM1.5G) offers 29.8 mA/cm² above the band gap of 1.48 eV, of which a film 500 nm thick on a mirror, with no reflection at its front, absorbs 19.8 by direct transitions. With only the radiative loss of a perfect absorber with that gap, a film's efficiency would be 21.3%."]}, "run_times": {"this_property": ["HSE06 single point with band energies (14 atoms, 75 k-points, bands at 3 k-points): 90 s on 16 vCPUs (AMD EPYC).", "r²SCAN+rVV10 single point with independent-particle optics, 2 runs (14 atoms, 100 k-points): 48 s (1 k-point for the optics, 22 empty bands) and 13 min (63 empty bands) on 4 vCPUs (AMD EPYC).", "Together these used 81 vCPU-minutes."]}}